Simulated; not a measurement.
{"formula": "Rb2Tl2SnCl6", "space_group": "C2/m", "property": "relaxed structure and formation energy", "method": {"name": "r²SCAN+rVV10", "program": "our DFT code"}, "notes": ["A learned potential took the relaxation's first steps, and DFT finished it. No distortion of lower symmetry was looked for, except any that an order of spins or orbitals brings, so the crystal may be unstable against one.", "The values with spin–orbit coupling rest on a further run, with no atom moved. All the others leave it out. In our tests on six compounds, our DFT code and VASP differed by 0.01 eV per atom on average in the coupling's effect on the formation energy.", "The hull is built from a list of measured and predicted phases of these elements, in the same method. Most of those were relaxed by a learned potential and then loosely by DFT, which in a few left the potential's cell as it was.", "Without spin–orbit coupling, which lowers free atoms of Tl, Pb, Bi and Po, the cohesive energy is too high.", "A label such as Cl1 counts that element's sites, in the structure's order.", "The formation energy is relative to bcc Rb, hcp Tl, grey Sn and Cl₂ molecules.", "Our list of phases has no other structure of this formula, so none was compared.", "Without spin–orbit coupling, the gap in r²SCAN+rVV10 of a halide of Tl or Pb is typically about 10% too narrow.", "With spin–orbit coupling a gap in r²SCAN+rVV10 is usually too narrow, so it needn't be nearer the real one than the gap without."], "values": {"formation_energy_eV_per_atom": -1.563, "energy_above_hull_meV_per_atom": 68, "cohesive_energy_eV_per_atom": 3.17, "band_gap_eV": 3.02, "gap_is_direct": false, "least_direct_gap_eV": 3.12, "density_g_per_cm3": 4.04, "volume_Å3_per_atom": 34.07, "magnetic_order": "none", "formation_energy_with_spin_orbit_eV_per_atom": -1.527, "band_gap_with_spin_orbit_eV": 2.79, "least_direct_gap_with_spin_orbit_eV": 2.89, "dimensions_of_bonding": 3, "is_polar": false, "nearest_neighbours_Å": {"Sn–Cl": 2.85, "Tl–Cl": 3.13, "Rb–Cl": 3.22}, "neighbours": {"Rb": "6 Cl (2 at 3.22, 2 at 3.24 and 2 at 3.25 Å) [RbCl₆ octahedron, angles 76 to 103°]", "Tl": "6 Cl (2 at 3.13, 2 at 3.17 and 2 at 3.28 Å) [TlCl₆ octahedron, angles 80 to 98°]", "Sn": "6 Cl (4 at 2.85 and 2 at 2.86 Å) [SnCl₆ octahedron]", "Cl1": "1 Sn at 2.86 Å, 2 Tl at 3.13 Å and 2 Rb at 3.24 Å", "Cl2": "1 Sn at 2.85 Å, 2 Tl at 3.17 and 3.28 Å and 2 Rb at 3.22 and 3.25 Å"}, "lowest_mixture_of_other_formulas": [{"formula": "Rb3SnCl5", "space_group": "Pnma", "share_of_atoms": 0.409, "formation_energy_eV_per_atom": -1.968, "structure_is_by_analogy": true}, {"formula": "TlCl", "space_group": "Pm-3m", "share_of_atoms": 0.364, "formation_energy_eV_per_atom": -1.214, "structure_is_from": "the Materials Project"}, {"formula": "RbSnCl3", "space_group": "P2_1/c", "share_of_atoms": 0.227, "formation_energy_eV_per_atom": -1.691, "structure_is_by_analogy": true}], "energy_above_that_mixture_meV_per_atom": 68}, "structure": {"cell": {"a": 8.185, "b": 13.16, "c": 7.405, "beta": 109.97}, "sites": [["Rb", "4g", 0, 0.3446, 0], ["Tl", "4h", 0, 0.182, 0.5], ["Sn", "2a", 0, 0, 0], ["Cl", "4i", 0.2003, 0, 0.7507], ["Cl", "8j", 0.2225, 0.1538, 0.2269]], "relaxed_in": "r²SCAN+rVV10", "before_relaxation": {"source": "a calculated one from the Alexandria database", "space_group": "C2/m", "cell": {"a": 8.256, "b": 13.403, "c": 7.747, "beta": 109.88}, "sites": [["Rb", "4g", 0, 0.3425, 0], ["Tl", "4h", 0, 0.1769, 0.5], ["Sn", "2a", 0, 0, 0], ["Cl", "4i", 0.2011, 0, 0.7606], ["Cl", "8j", 0.2186, 0.1541, 0.2254]]}}, "repeats": [{"of": "relaxation and ground state", "report": ["VASP relaxed Rb₂Tl₂SnCl₆ again in r²SCAN+rVV10, from our DFT code's structure but with its own starting spins, with VASP's own PAW files and energies of the elements. Our DFT code's values are in brackets.", "It has space group C2/m, with a = 8.189 Å (8.185 Å), b = 13.171 Å (13.160 Å), c = 7.410 Å (7.405 Å), β = 109.99° (109.97°), and no atom shifted by more than 0.002 Å within the cell.", "Formation energy: −1.561 eV per atom (−1.563).", "Volume: 34.14 Å³ per atom (34.07).", "Gap: 3.04 eV (3.02)."], "run_times": {"this_calculation": ["The learned potential PET-OMat, finite-difference Hessian to precondition DFT's relaxation, 2 runs (11 atoms): 7 to 12 s each on 4 vCPUs."]}}], "notes_on_the_results": {"notes": ["Through its 6 Cl, Tl shares edges with 3 Tl and 2 Sn, and corners with 2 Sn. Through its 6 Cl, Sn shares edges with 4 Tl, and corners with 4 Tl. That count leaves out Rb.", "No moments survive from a start with parallel spins.", "The band gap is indirect, from Γ to the zone-boundary point k = (0, 1, 0). The least direct gap lies at the zone-boundary point k = (0, 1, 0). Here k is in the reciprocal axes of the conventional cell."], "on_the_method": {"known_error": "On compounds with a large volume per atom in our tests, it missed measured formation enthalpies by 0.06 eV per atom and volumes by 1.7% on average. Its competing phases and elements may have used any of our builds. Put on one zero, their energies agreed within 0.13 meV per atom in nine of ten, but about one magnetic run in fifty ended in another state."}}, "run_times": {"relaxation_and_ground_state": ["The learned potential PET-MAD, first guess at the structure, which DFT may not use (11 atoms): 12 s on 4 vCPUs (AMD EPYC).", "Our DFT code, r²SCAN+rVV10 single point, 2 runs (11 atoms, 3×3×3 k-mesh): 8 s and 15 s (spin-polarised) on 4 vCPUs (Intel Xeon).", "Our DFT code, r²SCAN+rVV10 relaxation, 2 runs (11 atoms): 11 s (3×3×3 k-mesh, 6 steps) and 15 s (5×5×5 k-mesh, 2 steps) on 16 vCPUs (Intel Xeon).", "Our DFT code, r²SCAN+rVV10 single point with band energies (11 atoms, 3×3×3 k-mesh, bands at 76 k-points): 13 s on 16 vCPUs (Intel Xeon).", "Our DFT code, r²SCAN+rVV10 single point with band energies (11 atoms, 3×3×3 k-mesh, bands at 20 k-points): 14 s on 4 vCPUs (Intel Xeon).", "Our DFT code, r²SCAN+rVV10+SOC single point with band energies, 2 runs (11 atoms, 3×3×3 k-mesh): 7 s (with a search for the band edges over many further k-points) and 10 s (bands at 11 k-points) on 16 vCPUs.", "Together these used 18 vCPU-minutes."]}}